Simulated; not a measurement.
{"formula": "CdIn4As4Se", "space_group": "R3m", "property": "electric field gradients and quadrupole couplings", "method": {"name": "r²SCAN+rVV10", "program": "dft", "known_error": "In our tests on 74 crystals, 83 quadrupole couplings of various elements lay typically 10% from the measured ones, and within 25% four times in five, though small ones can be far off."}, "notes": ["The gradients are for atoms at rest. Vzz is the tensor's principal value of largest size. A coupling is the size of eQVzz/h, for the isotope's tabulated quadrupole moment Q (Stone, IAEA, INDC(NDS)-0833, 2021). A site's number counts its element's sites in the structure's order.", "Spin–orbit coupling is left out, which can move the gradients at and beside In. In our tests it moved some heavy elements' by next to nothing, and Bi's in Bi₂Se₃ by over half."], "caution": "The crystal's structure or ground state is in some doubt; see the notes after the results.", "structure": {"cell": {"a": 4.3, "c": 52.848}, "sites": [["Cd", "3a", 0, 0, 0], ["In", "3a", 0, 0, 0.1983], ["In", "3a", 0, 0, 0.3986], ["In", "3a", 0, 0, 0.5978], ["In", "3a", 0, 0, 0.7984], ["As", "3a", 0, 0, 0.049], ["As", "3a", 0, 0, 0.2484], ["As", "3a", 0, 0, 0.4488], ["As", "3a", 0, 0, 0.8486], ["Se", "3a", 0, 0, 0.6474]], "relaxed_in": "r²SCAN+rVV10", "starting_structure": "a calculated one, made by putting other elements into a structure from the Materials Project or the Crystallography Open Database and relaxing it with the learned potential PET-OMat"}, "values": {"sites": {"Cd": {"Vzz_1e21_V_per_m2": -7.81, "asymmetry": 0.0}, "In1": {"Vzz_1e21_V_per_m2": 2.19, "asymmetry": 0.0, "isotope": "115In", "quadrupole_coupling_size_MHz": 40.8, "highest_NQR_line_MHz": 6.8}, "In2": {"Vzz_1e21_V_per_m2": 2.42, "asymmetry": 0.0, "isotope": "115In", "quadrupole_coupling_size_MHz": 45.2, "highest_NQR_line_MHz": 7.54}, "In3": {"Vzz_1e21_V_per_m2": 5.14, "asymmetry": 0.0, "isotope": "115In", "quadrupole_coupling_size_MHz": 96.0, "highest_NQR_line_MHz": 16.0}, "In4": {"Vzz_1e21_V_per_m2": 2.38, "asymmetry": 0.0, "isotope": "115In", "quadrupole_coupling_size_MHz": 44.5, "highest_NQR_line_MHz": 7.42}, "As1": {"Vzz_1e21_V_per_m2": -2.42, "asymmetry": 0.0, "Vzz_axis": "along c (towards a neighbouring Cd)", "isotope": "75As", "quadrupole_coupling_size_MHz": 18.2, "highest_NQR_line_MHz": 9.12}, "As2": {"Vzz_1e21_V_per_m2": -1.52, "asymmetry": 0.0, "Vzz_axis": "along c (towards a neighbouring In)", "isotope": "75As", "quadrupole_coupling_size_MHz": 11.4, "highest_NQR_line_MHz": 5.72}, "As3": {"Vzz_1e21_V_per_m2": -1.42, "asymmetry": 0.0, "Vzz_axis": "along c (towards a neighbouring In)", "isotope": "75As", "quadrupole_coupling_size_MHz": 10.7, "highest_NQR_line_MHz": 5.33}, "As4": {"Vzz_1e21_V_per_m2": -1.35, "asymmetry": 0.0, "Vzz_axis": "along c (towards a neighbouring In)", "isotope": "75As", "quadrupole_coupling_size_MHz": 10.2, "highest_NQR_line_MHz": 5.09}, "Se": {"Vzz_1e21_V_per_m2": 9.18, "asymmetry": 0.0}}}, "ground_state": {"method": "r²SCAN+rVV10", "program": "dft", "energy_above_hull_meV_per_atom": 8, "magnetic_order": "none"}, "notes_on_the_results": {"notes": ["By Löwdin's projections, As1's p orbital along the axis of Vzz holds 1.44 electrons, and the two across it 1.26 each on average; As2's p orbital along the axis of Vzz holds 1.27 electrons, and the two across it 1.25 each on average; As3's p orbital along the axis of Vzz holds 1.27 electrons, and the two across it 1.24 each on average. These counts move charge from anions to cations, so they compare only between sites with like neighbours, and to about 0.03 electron. So small an imbalance says little about the gradient.", "The remaining notes are on the crystal's structure and ground state.", "In r²SCAN+rVV10, a gap as narrow as this crystal's is often half the real one, or less."]}, "run_times": {"this_property": ["r²SCAN+rVV10 single point with electric field gradients (10 atoms, 169 k-points): 21 s on 4 vCPUs (AMD EPYC).", "r²SCAN+rVV10 single point (10 atoms, 169 k-points): 26 s on 4 vCPUs (AMD EPYC).", "Together these used 3.1 vCPU-minutes."]}}